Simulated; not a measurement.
{"material": "amorphous Zn₂₉Sn₂₈Zr₂₂Al₂₁ oxide", "nominal_atomic_percent": {"Al": 8.06, "O": 61.61, "Sn": 10.75, "Zn": 11.13, "Zr": 8.45}, "how_its_cells_were_made": "The learned potential PET-MAD-S 1.6 cooled 6 melts of about 99 atoms (starting temperature 3500 to 4100 K) at 78 to 91 K/ps, with its pressure corrected to DFT's, to 45% of their starting temperature, and then to 300 K in a few ps. VASP, in r²SCAN+rVV10 without spin, then relaxed each glass's atoms and volume at 0 K. Springs kept the hot anions from pairing. So fast a quench leaves more disorder than a real glass has, and the composition may really crystallise or unmix.", "cell": "Number 6 of 6. One cell's values scatter about the glass's.", "atoms_in_the_cell": {"Al": 8, "O": 61, "Sn": 11, "Zn": 11, "Zr": 8}, "structure": {"method": "A learned potential's quench, last relaxed in r²SCAN+rVV10 by our DFT code.", "cubic_cell_side_angstrom": 10.664, "positions_angstrom": {"Al": [[8.11, 9.99, 10.32], [1.63, 8.39, 6.29], [8.07, 4.01, 10.11], [2.56, 0.08, 0.52], [8.26, 5.29, 3.9], [2.2, 10.01, 3.63], [8.58, 1.81, 7.54], [2.38, 4.68, 1.34]], "O": [[5.18, 0.04, 4.55], [8.35, 7.09, 7.91], [9.39, 4.26, 2.99], [6.7, 9.08, 9.04], [3.25, 7.72, 6.68], [3.53, 8.78, 3.71], [8.45, 5.63, 0.37], [6.59, 0.16, 0.33], [4.0, 0.68, 1.66], [3.86, 10.36, 9.83], [2.95, 5.77, 10.63], [2.5, 1.62, 7.21], [2.63, 1.0, 4.24], [9.0, 5.94, 5.36], [4.34, 5.34, 8.26], [1.0, 6.74, 5.85], [5.73, 8.81, 2.0], [9.34, 8.88, 5.8], [6.83, 5.07, 9.19], [1.18, 9.12, 4.75], [9.36, 4.58, 8.84], [4.13, 10.17, 6.71], [6.47, 3.59, 0.41], [8.52, 6.77, 2.97], [5.06, 2.77, 6.19], [9.12, 3.23, 6.57], [5.0, 6.75, 4.41], [1.3, 6.78, 8.76], [3.48, 8.28, 0.91], [8.15, 0.46, 6.43], [1.6, 4.07, 8.07], [6.55, 1.99, 2.49], [0.16, 7.56, 0.87], [9.53, 1.38, 3.02], [1.44, 9.52, 10.24], [6.72, 4.54, 3.82], [3.82, 3.63, 1.11], [5.43, 5.76, 1.6], [1.59, 10.36, 2.03], [0.42, 6.34, 3.32], [8.0, 8.41, 0.49], [2.85, 5.88, 2.63], [0.75, 3.87, 5.23], [3.21, 5.07, 5.78], [5.47, 7.14, 10.1], [10.64, 1.37, 5.25], [4.32, 3.51, 3.75], [8.98, 9.89, 8.8], [4.65, 2.92, 9.29], [1.64, 3.56, 2.8], [9.11, 2.87, 0.31], [9.76, 9.1, 3.23], [7.39, 2.39, 8.72], [10.25, 1.55, 8.28], [1.3, 9.57, 7.48], [0.7, 4.81, 0.67], [6.67, 4.83, 6.56], [1.78, 1.57, 10.42], [7.54, 10.26, 3.35], [6.44, 8.46, 6.11], [9.42, 0.17, 0.54]], "Sn": [[8.53, 5.15, 7.13], [5.73, 0.17, 2.65], [5.65, 3.8, 2.23], [2.63, 5.87, 7.53], [1.89, 7.56, 10.54], [9.95, 5.88, 1.64], [3.98, 1.22, 5.71], [4.66, 8.63, 5.43], [4.38, 7.25, 2.51], [10.63, 2.81, 3.7], [10.15, 7.59, 4.54]], "Zn": [[10.51, 1.74, 10.41], [3.16, 2.2, 2.67], [5.98, 1.82, 10.17], [8.29, 1.69, 1.57], [10.57, 9.53, 1.46], [0.45, 4.98, 9.42], [0.15, 10.1, 8.84], [2.91, 10.28, 8.18], [7.84, 8.52, 2.43], [5.89, 3.45, 7.85], [2.81, 2.52, 9.06]], "Zr": [[7.88, 9.08, 7.24], [9.13, 0.0, 4.58], [1.87, 5.3, 4.32], [7.46, 6.98, 9.76], [5.19, 4.69, 5.24], [4.88, 5.0, 10.19], [5.26, 9.12, 10.55], [0.67, 2.52, 6.85]]}}, "density": {"method": "The volume that VASP's r²SCAN+rVV10 gave after the learned potential's quench.", "known_error": "It was 4% from the measured density (root mean square) in 45 oxide glasses and dense films.", "g_per_cm3": 5.4}, "thermal_conductivity": {"method": "Calculated by the harmonic theory of Allen and Feldman, in r²SCAN+rVV10 without spin, by our plane-wave PAW DFT code. That relaxed the cell's atoms again at its volume, to 0.003 eV/Å, and found its force constants by perturbation theory, at 500 eV and Γ. They were interpolated to 4×4×4 wavevectors, with the long-ranged forces of the Born charges. A mode's diffusivity sums its couplings to the others by the heat flux, and we gave that sum's delta function a Gaussian's standard deviation of 1.2 meV, which is four spacings of the lower half of the modes. The modes have Bose–Einstein statistics, and the structure is frozen at every temperature. Anharmonicity, the long free paths of sound waves, any electrons' heat and a film's interfaces are left out.", "known_error": "It usually reads low, and it failed its check on films. For about 55 bulk oxide glasses at room temperature, it gave a median 0.8 of the measured value, and 0.65 to 1.1 for eight in ten. About a quarter of those were measured as diffusivities, which we multiplied by our own heat capacities. For 19 oxide and nitride films the median was 0.8 too, but that range was 0.5 to 1.6, and it predicted the changes between one laboratory's films no better than assuming none. In–Zn and In–Ga–Zn oxides read 0.45 to 0.75, and no oxide of Hf or Zr could be checked. Other temperatures are nearly unchecked, and the cold values can be much lower still, as Si₃N₄'s was at 100 K.", "at_300_k_w_per_m_k": 0.875, "along_x_y_and_z_at_300_k_w_per_m_k": [0.864, 0.845, 0.916], "by_temperature_w_per_m_k": {"100 K": 0.453, "150 K": 0.618, "200 K": 0.734, "250 K": 0.817, "300 K": 0.875, "400 K": 0.948, "500 K": 0.989, "600 K": 1.01}}, "dielectric_response": {"method": "Perturbation theory in r²SCAN+rVV10 by our DFT code, on a shifted 2×2×2 mesh, with the ions' part from the harmonic modes at Γ. One soft mode can dominate that part in a cell.", "known_error": "These weren't themselves checked against measurements. In 356 oxide cells both constants were a median 2% above those of a method in VASP, whose static constant erred by about 25% against measured oxides. That one was 1.6 to 1.8 times too high for five of nine films with much La or Zr, and only 0.4 to 0.6 of the four highest measured constants, those of Nb₂O₅, SrTa₂O₆, LaLuO₃ and a bismuth borate.", "electronic_dielectric_constant": 3.97, "static_dielectric_constant": 14.9, "mean_born_charges_e": {"Al": 2.84, "O": -2.16, "Sn": 4.07, "Zn": 2.22, "Zr": 4.95}}, "run_times": ["r²SCAN+rVV10 relaxation, perturbation theory with a field and Allen–Feldman sums in our DFT code (99 atoms): 647 s on 16 vCPUs (AMD EPYC)."]}